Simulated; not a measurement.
{"formula": "NpBr2Cl3", "space_group": "Imm2", "property": "altermagnetism and spin splitting", "method": {"name": "r²SCAN+rVV10", "program": "dft", "known_error": "Its classing of a given order agreed with a second analysis for all 137 antiferromagnets in our tests, so it is as sure as the calculated order and structure."}, "notes": ["The values leave out spin–orbit coupling.", "The remaining notes are on the crystal's structure and ground state.", "A partly filled 5f shell has several states in r²SCAN, and a calculation can end in one that is up to 0.1 eV per atom above the lowest, with another gap and another ranking of the magnetic orders.", "The moments on neptunium are the spins alone, without the orbital moment, which opposes the spin and is usually as large or larger. The real moments on neptunium, and their order, may be quite different, or they may vanish.", "r²SCAN puts the filled 5f levels of neptunium too high and the empty ones too low, so the real gap may be much wider than r²SCAN's, as it was by 1.5 to 2 eV in our tests of three dioxides.", "r²SCAN+rVV10 can choose the wrong magnetic order, or give one to a crystal that really has none."], "values": {"is_altermagnet": false, "largest_spin_moment_within_a_sphere_μB": 2.22}, "structure": {"cell": {"a": 5.363, "b": 7.304, "c": 12.014}, "sites": [["Np", "2a", 0, 0, 0], ["Br", "4d", 0, 0.2516, 0.1551], ["Cl", "2b", 0, 0.5, 0.4973], ["Cl", "4d", 0, 0.242, 0.8579]], "relaxed_in": "r²SCAN+rVV10", "starting_structure": "a calculated one from the Alexandria database"}, "ground_state": {"method": "r²SCAN+rVV10", "program": "dft", "energy_above_hull_meV_per_atom": 138, "magnetic_order": "antiferromagnetic"}, "notes_on_the_results": {"notes": ["In the calculated order, spins are opposed in all of the Np–Np pairs at 5.36 Å and in all at 7.30 Å. The real crystal's pattern can be another.", "It isn't an altermagnet, since a translation takes one spin's atoms to the other's, which makes the two spins' bands the same at every k-point. None of the orders that were searched is one."]}}